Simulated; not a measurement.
{"formula": "ScTi2V", "space_group": "P4/mmm", "property": "Bader charges", "method": {"name": "r²SCAN, with Bader's analysis of the density", "program": "our DFT code", "known_error": "In our tests on over 100 crystals, our DFT code's and VASP's mean charges of an element differed by 0.01 e in the median, and by about 0.3 e at most, in perchlorates, where our DFT code's match a calculation with all the electrons."}, "notes": ["A Bader charge is not an oxidation state: in a salt it's usually smaller, and in an alloy it also counts how the atoms share the space.", "Our own script averages the atoms' charges, and gives any maximum of the density on a bond between two like atoms of a non-metal or metalloid to those atoms.", "Electrons between the atoms, as in an electride, count as an atom's unless the density has a maximum there.", "The remaining notes are on the crystal's structure and ground state.", "r²SCAN can give a metal moments that are too large, or that the real one lacks, and can choose the wrong order."], "caution": "The crystal's structure or ground state is in some doubt; see the notes after the results.", "values": {"mean_charges_e": {"Sc": 1.09, "Ti": -0.06, "V": -0.96}, "mean_basin_volumes_Å3": {"Sc": 14.9, "Ti": 19.5, "V": 20.8}}, "structure": {"cell": {"a": 3.292, "c": 6.88}, "sites": [["Sc", "1a", 0, 0, 0], ["Ti", "2h", 0.5, 0.5, 0.2994], ["V", "1b", 0, 0, 0.5]], "relaxed_in": "r²SCAN", "starting_structure": "a calculated one from the Alexandria database"}, "ground_state": {"method": "r²SCAN", "program": "our DFT code", "energy_above_hull_meV_per_atom": 87, "magnetic_order": "ferrimagnetic", "kind_of_order_is_decided_in_this_method": false}, "notes_on_the_results": {"notes": ["The remaining notes are on the crystal's structure and ground state.", "The magnetic order is undecided, since the lowest states are too close to rank with confidence."]}, "run_times": {"this_property": ["Our DFT code, r²SCAN single point with Bader charges (4 atoms, 2,904 k-points, spin-polarised): 70 s on 4 vCPUs (AMD EPYC)."]}}